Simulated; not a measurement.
{"formula": "C17H13CuN3O6", "space_group": "C2", "property": "effective masses", "method": {"name": "r²SCAN+rVV10 without spin–orbit coupling or phonons, as the bare bands' conductivity masses, averaged over each edge's carriers at 300 K", "program": "The DFT code and BoltzTraP2 26.3.1"}, "notes": ["A carrier's mass is the harmonic mean over directions.", "The distance to the next band is the least at one k-point, among the states within 0.1 eV of the edge.", "A density-of-states mass is that of one band with both spins which would hold as many carriers.", "The moments are held in their order, which a real crystal may have lost at 300 K. Another order, even of nearly the same energy, can halve or double a heavy mass.", "Values are capped at 50 mₑ. A heavier mass is only rough, and the interpolation's noise can make it far too light.", "Coordinates of k are in the reciprocal axes of the conventional cell.", "The remaining notes are on the crystal's structure and ground state.", "r²SCAN binds monovalent Cu in oxides too weakly against divalent Cu and the metal, by about 0.1 eV for each Cu atom in our test against measurement. So it makes Cu₂O unstable against CuO and Cu, though the real one is stable.", "Without a U, the gap in r²SCAN+rVV10 of a compound with moments on an open d shell can be several times too narrow.", "r²SCAN+rVV10 can choose the wrong magnetic order, or give one to a crystal that really has none."], "caution": "Some of these results are doubtful; see the notes after them.", "values": {"electron_mass_mₑ": "over 50", "electron_masses_by_direction_mₑ": {"along b": "over 50", "at 5° from the normal to the bc plane": "over 50", "at 5° from c": "over 50"}, "electron_mass_within_layers_mₑ": "over 50", "electron_density_of_states_mass_mₑ": 13, "effective_density_of_conduction_states_at_300_K_per_cm3": 1.2e+21, "conduction_bottom_at": "zone-boundary point k = (0.5, 0.5, 0)", "distance_to_the_next_conduction_band_of_its_spin_eV": 0.26, "distance_to_the_conduction_bottom_of_the_other_spin_eV": 0.93, "hole_mass_mₑ": "over 50", "hole_masses_by_direction_mₑ": {"at 21° from the normal to the bc plane": "over 50", "at 11° from [10−1]": "over 50", "along b": "over 50"}, "hole_mass_within_layers_mₑ": "over 50", "hole_density_of_states_mass_mₑ": 8.6, "effective_density_of_valence_states_at_300_K_per_cm3": 6.3e+20, "valence_top_at": "Γ", "distance_to_the_next_valence_band_of_its_spin_eV": 0.09, "distance_to_the_valence_top_of_the_other_spin_eV": 0.08}, "structure": {"cell": {"a": 9.994, "b": 11.02, "c": 13.991, "beta": 102.05}, "sites": [["N", "2a", 0, 0, 0], ["N", "2a", 0, 0.361, 0], ["N", "2b", 0, 0.2621, 0.5], ["N", "2b", 0, 0.6239, 0.5], ["N", "4c", 0.0776, 0.0389, 0.8192], ["H", "4c", 0.0451, 0.3694, 0.8626], ["H", "4c", 0.0509, 0.5938, 0.8576], ["H", "4c", 0.1222, 0.3933, 0.3227], ["H", "4c", 0.0217, 0.5008, 0.3215], ["H", "4c", 0.1238, 0.7514, 0.7567], ["H", "4c", 0.1223, 0.7766, 0.3269], ["H", "4c", 0.134, 0.2521, 0.6334], ["H", "4c", 0.1511, 0.0286, 0.6343], ["H", "4c", 0.2008, 0.9925, 0.0737], ["H", "4c", 0.2107, 0.6331, 0.5387], ["H", "4c", 0.2085, 0.7652, 0.0796], ["H", "4c", 0.2191, 0.8574, 0.5449], ["H", "4c", 0.2471, 0.927, 0.8483], ["Cu", "2a", 0, 0.1798, 0], ["Cu", "2b", 0, 0.4438, 0.5], ["C", "2a", 0, 0.6134, 0], ["C", "2a", 0, 0.7479, 0], ["C", "2b", 0, 0.0089, 0.5], ["C", "2b", 0, 0.8758, 0.5], ["C", "4c", 0.0254, 0.4229, 0.9233], ["C", "4c", 0.027, 0.5486, 0.9207], ["C", "4c", 0.07, 0.8358, 0.7609], ["C", "4c", 0.0565, 0.0537, 0.2235], ["C", "4c", 0.0661, 0.8503, 0.2856], ["C", "4c", 0.0761, 0.1993, 0.574], ["C", "4c", 0.0825, 0.0741, 0.5752], ["C", "4c", 0.1127, 0.9381, 0.0415], ["C", "4c", 0.1178, 0.686, 0.5229], ["C", "4c", 0.1165, 0.8125, 0.044], ["C", "4c", 0.1219, 0.8112, 0.5261], ["C", "4c", 0.1407, 0.931, 0.8117], ["C", "4c", 0.1173, 0.1755, 0.208], ["C", "4c", 0.1296, 0.961, 0.2781], ["C", "4c", 0.2214, 0.4806, 0.6771], ["O", "4c", 0.1105, 0.4691, 0.356], ["O", "4c", 0.1433, 0.1274, 0.8701], ["O", "4c", 0.1386, 0.1984, 0.1231], ["O", "4c", 0.1494, 0.5339, 0.7265], ["O", "4c", 0.1452, 0.2429, 0.2799], ["O", "4c", 0.1831, 0.4379, 0.5912]], "relaxed_in": "r²SCAN+rVV10", "starting_structure": "a measured one from the Crystallography Open Database"}, "ground_state": {"method": "r²SCAN+rVV10", "program": "dft", "energy_above_hull_meV_per_atom": 274, "magnetic_order": "ferromagnetic", "kind_of_order_is_decided_in_this_method": false}, "notes_on_the_results": {"notes": ["The conduction band comes within 0.02 eV of its bottom at Γ too.", "Electrons, whose edge lies at the zone-boundary point k = (0.5, 0.5, 0): 1400 mₑ along b, 2000 at 5° from the normal to the bc plane and 6400 at 5° from c, with a harmonic mean of 2200. Within the layers the mass runs from 1400 mₑ along b to 3800 along [101], with a harmonic mean of 2000. Their band comes within 0.02 eV of that edge at Γ, where the gap counts as direct. Their density-of-states mass, that of one band with both spins which would hold as many carriers as all their valleys do, is 13.2 mₑ. At the edge's own wavevector, the next band of its spin lies 0.28 eV higher. Among the states within 0.1 eV of the edge, that vertical distance falls to about 0.26 eV. The other spin's edge lies about 0.93 eV higher.", "Holes, whose edge lies at Γ: 70 mₑ at 21° from the normal to the bc plane, 130 at 11° from [10−1] and 270 along b, with a harmonic mean of 120. Within the layers the mass runs from 79 mₑ along [101] to 270 along b, with a harmonic mean of 120. Their density-of-states mass, that of one band with both spins which would hold as many carriers as all their valleys do, is 8.56 mₑ. At the edge's own wavevector, the next band of its spin lies 0.18 eV lower. Among the states within 0.1 eV of the edge, that vertical distance falls to about 0.09 eV. The other spin's edge lies about 0.08 eV lower.", "HSE06 puts the conduction bottom at zone-boundary point k = (0, 0, 0.5), so the electrons' masses may differ from these.", "HSE06 puts the valence top at zone-boundary point k = (0, 0, 0.5), so the holes' masses may differ from these.", "The gap of these bands, 1.54 eV, is well under HSE06's, 3.51, but HSE06 can overstate the gaps of such compounds, so either may be the nearer.", "The remaining notes are on the crystal's structure and ground state.", "Its volume ends 6% smaller than in the measured structure from which it began. The calculation leaves out thermal and zero-point expansion.", "The magnetic order is undecided, since the lowest states are too close to rank with confidence. The spins lie 7.4 Å or more apart and hardly couple, so they would be paramagnetic at all but the lowest temperatures."], "on_the_method": {"known_error": "We have no test on magnets or on bands as narrow as its electrons' and holes', whose masses depend strongly on the functional, and whose real carriers often hop as small polarons."}}, "run_times": {"this_property": ["r²SCAN+rVV10 single point with band energies, 4 runs (80 atoms, 60 k-points, spin-polarised): from 1.9 min (bands at 45 k-points) to 8.4 min (bands at 320 k-points) on 16 vCPUs, summing to 21 min.", "BoltzTraP2, band interpolation and Boltzmann transport (80 atoms, 9 bands, 29 irreducible k-points): 4 s on 4 vCPUs (AMD EPYC).", "Together these used 5.6 vCPU-hours."]}}